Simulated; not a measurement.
{"kind": "a ferroelectric domain wall's energy and its barrier to moving", "material": "ZrO₂", "phase": "the polar orthorhombic phase (Pca2₁), with its long axis a, its polar and spacer layers of oxygen stacked along b, and its polar axis c. Its non-polar parent is taken as the cubic fluorite", "condition": "a bulk crystal strained across its polar axis, by −1% in both directions, with c relaxed, as in a film", "wall": "180° wall on (010), with the tetragonal pattern reversed and the polar layers in register, which is locally Pbca", "domains": "B is A under the operation (a,b,−c) about a cation's site of the cubic fluorite. The tetragonal pattern is the oxygen columns' alternating shift along a.", "route": "As the wall moves, each oxygen stays within its own tetrahedron of cations. A layer at the wall can shear into the monoclinic phase, which may be lower, and isn't counted as a form of this wall.", "method": "Plane-wave PAW DFT at 0 K, with no applied field and no zero-point energy, in our DFT code, whose builds are named with the runs below. The main method is r²SCAN+rVV10, on whose forces the structures were relaxed. The periodic cell has 132 sites and two walls, and is 55 Å long. Its first two vectors are the single domain's, and its third was free, under that domain's own stress, so that the energies are enthalpies. The two domains were joined at a plane and relaxed, from 1 start. The learned potential PET-MAD then relaxed 15 shaken or shifted copies of one wall, and found no other low form that passed our tests, which bar a sheared one. The step is a climbing elastic band of 11 images, on which one wall moves by 5.01 Å to its next like place, everywhere at once. PET-MAD relaxed 4 starting paths, and DFT 2 of them, with steps that the potential proposed. The barrier counts from the wall's own form, and a band can pass a monoclinic layer that lies lower than its images show. For those starts and steps, a rough term for long-range electric fields was added to the potential. All that was done again in r²SCAN and PBEsol, each from its own relaxed crystal. The values in LDA and HSE06 are single points on the main method's structures, stretched to each one's own lattice, which tend to agree better than separate relaxations would. Our DFT code's energies are on a 4×4×1 k-mesh through Γ, where the relaxations had it shifted, at a cutoff of 540 eV (510 in HSE06). Its search for lower electronic states was on for each of those points, which were closed shells, without spin. A real wall moves far more easily, by small nuclei and with the help of heat.", "numerical_checks": "In a few early wurtzites and PbTiO₃, VASP's wall energies and barriers on the same structures lay within 3% of these. In 19 walls a search three times as wide changed no energy by over 0.1%, and lowered no barrier by over 3.4 mJ/m² (7%). In short cells of 17 wurtzites and PbTiO₃ the RPA's wall energies lay 3 to 14% over r²SCAN's, and its barriers within 9%. In AgI, CuI and CuBr its energies were 25 to 290% higher, and its barriers up to 41%. In nine fluorites its energies lay within 3%, but for the Pbca wall's, which were about 10 mJ/m² (35 to 71%) lower, and its barriers were up to 54% higher. In longer cells GaN's values moved by under 1%, and the energy and barrier of PbTiO₃'s 90° wall by 1.5 and 11%.", "series": ["The 180° wall on (010), with the tetragonal pattern reversed and the polar layers in register, which is locally Pbca, moving so that each oxygen stays within its own tetrahedron of cations, in bulk ZrO₂ that is strained across its polar axis, changing the biaxial strain"], "lab_check": "No measured wall energy, barrier or binding energy was found for HfO₂ or ZrO₂, so these values are unchecked. Of the first twelve 180° walls calculated in Hf₀.₅Zr₀.₅O₂, the main method's lowest is the one that is locally Pbca, which is the one that has been imaged (PMC8814215). That is a weak test, since earlier calculations agree. A preprint's line scans find more La at two of HfO₂'s walls than in the domains (arXiv:2603.15041), and our mark, set beforehand, was that La paired with a vacancy binds by over 0.05 eV at more than half of the walls. It does so at four of the six that were calculated, one of them by only 0.07 eV, and the other two give no binding, since the vacancy hops. That too is weak, as it tests only a sign, and our rule for telling a hop was settled after those runs.", "wall_energy_mJ_per_m2": {"r²SCAN+rVV10": -41.7, "r²SCAN": -31.8, "PBEsol": -34.0, "LDA": -40.0, "HSE06": -25.8}, "barrier_to_one_step_mJ_per_m2": {"r²SCAN+rVV10": 441.8, "r²SCAN": 428.2, "PBEsol": 399.4, "LDA": 398.4, "HSE06": 407.8}, "agreement": "The methods agree on the sign of the wall's energy, and span 38% of the largest value. The methods agree on the sign of the barrier, and span 10% of the largest value.", "frame": "The wall lies in the xy plane, with the domain A above it and B below, and a step moves it upwards, so that B grows. From the non-polar parent, A's cations are shifted against its anions towards +x, and B's towards −x, and at a 90° wall both towards +z as well. A row is a line of atoms along x.", "in_r²SCAN+rVV10": {"single_domain": {"lattice_Å": {"a": 5.219, "b": 5.01, "c": 5.116}, "tensile_stress_GPa": {"a": -4.8, "b": -4.7, "c": 0.0}, "change_of_polarisation_as_the_wall_passes_by_Berry_phases_µC_per_cm2": 114.3}, "expansion_across_the_wall_pm": -3, "offset_of_A's_cation_lattice_from_B's_along_x_and_y_pm": [-7, 0], "rows_across_the_wall": {"columns": "element, height above the wall (Å), shift along x (Å) from the middle of its four cations in the cubic parent", "rows": ["O -7.5 0.593", "O -7.5 0.595", "O -5.0 0.004", "O -5.0 0.003", "O -2.5 0.620", "O -2.5 0.632", "O 0.0 0.015", "O 0.0 -0.014", "O 2.5 -0.633", "O 2.5 -0.621", "O 5.0 -0.004", "O 5.0 -0.004", "O 7.5 -0.594", "O 7.5 -0.592"]}, "bonds_and_charges": {"about": "An ion's neighbours are the counter-ions within 1.27 times the mean of its three shortest bonds.", "in_a_domain": {"O": {"least_and_most_Bader_charge": [-1.35, -1.34]}, "Zr": {"ions_by_number_of_neighbours": {"7": 4}, "shortest_mean_longest_bond_Å": [2.026, 2.151, 2.238], "least_and_most_Bader_charge": [2.69, 2.69]}}, "within_2.9_Å_of_the_wall": {"O": {"least_and_most_Bader_charge": [-1.35, -1.34]}, "Zr": {"ions_by_number_of_neighbours": {"7": 4}, "shortest_mean_longest_bond_Å": [2.027, 2.149, 2.222], "least_and_most_Bader_charge": [2.69, 2.69]}}, "the_same_at_the_top_of_the_step": {"O": {"least_and_most_Bader_charge": [-1.36, -1.32]}, "Zr": {"ions_by_number_of_neighbours": {"7": 2, "8": 2}, "shortest_mean_longest_bond_Å": [2.036, 2.187, 2.532], "least_and_most_Bader_charge": [2.69, 2.71]}}}, "step": {"wall's_area_in_the_cell_Å2": 26.7, "images'_energies_meV": [0, 69, 292, 590, 736, 516, 246, 517, 736, 591, 295, 70, 0], "share_of_the_step's_dipole_by_formal_charges": [0.0, 0.06, 0.15, 0.26, 0.38, 0.49, 0.5, 0.5, 0.62, 0.74, 0.85, 0.94, 1.0], "furthest_move": "O, by 1.81 Å", "order": "The cell's 2 moving rows go one after another.", "field_that_would_tilt_every_image_below_the_start_to_first_order_MV_per_cm": 24.0}}, "in_r²SCAN": {"lattice_Å": {"a": 5.233, "b": 5.021, "c": 5.13}, "tensile_stress_GPa": {"a": -4.6, "b": -4.6, "c": 0.0}, "change_of_polarisation_as_the_wall_passes_by_Berry_phases_µC_per_cm2": 110.6}, "in_PBEsol": {"lattice_Å": {"a": 5.204, "b": 5.0, "c": 5.105}, "tensile_stress_GPa": {"a": -4.7, "b": -4.5, "c": 0.0}, "change_of_polarisation_as_the_wall_passes_by_Berry_phases_µC_per_cm2": 115.4}, "band_edges": {"about": "On the k-mesh, with the potentials lined up in the middles of the domains.", "r²SCAN+rVV10": {"gap_of_a_single_domain_eV": 4.399, "gap_of_the_cell_with_walls_eV": 4.364, "shifts_of_its_valence_and_conduction_edges_eV": [-0.01, -0.04]}, "HSE06": {"gap_of_a_single_domain_eV": 5.525, "gap_of_the_cell_with_walls_eV": 5.489, "shifts_of_its_valence_and_conduction_edges_eV": [-0.01, -0.04]}}, "structure_in_r²SCAN+rVV10": {"about": "The atoms within 5.5 Å of the plane where the domains were joined, in Å.", "cell": [[5.116, 0.0, 0.0], [0.0, 5.219, 0.0], [0.0, 0.0, 55.039]], "atoms": ["O 1.322 1.375 -4.783", "O 3.880 1.236 -4.783", "O 1.321 3.987 -5.206", "O 3.879 3.842 -5.206", "Zr 0.041 2.778 -3.835", "Zr 2.599 -0.168 -3.836", "O 1.931 0.659 -2.102", "O 4.489 1.951 -2.103", "O 1.942 3.271 -2.883", "O 4.501 4.558 -2.882", "Zr 0.022 0.174 -1.149", "Zr 2.580 2.435 -1.148", "O 1.296 1.364 0.229", "O 3.854 1.244 0.228", "O 1.267 3.855 -0.229", "O 3.825 3.972 -0.229", "Zr -0.018 2.784 1.148", "Zr 2.540 -0.175 1.148", "O 0.618 1.948 2.882", "O 3.176 0.659 2.882", "O 0.630 4.561 2.101", "O 3.188 3.266 2.102", "Zr -0.038 0.168 3.835", "Zr 2.520 2.440 3.834", "O 1.241 1.231 5.205", "O 3.799 1.377 5.204", "O 1.240 3.844 4.782", "O 3.798 3.983 4.782"]}, "run_times": ["r²SCAN+rVV10 relaxation of the unit cell in our DFT code, with starts or steps proposed by the learned potential PET-MAD, and its Berry phases, 2 runs (12 atoms): 42 to 53 s each on 8 vCPUs (AMD EPYC).", "r²SCAN+rVV10 relaxations and elastic bands of a clean wall in our DFT code, with starts or steps proposed by the learned potential PET-MAD and a rough term for long-range fields, 2 runs (132 atoms): 5,617 to 6,616 s each on 16 vCPUs (AMD EPYC).", "r²SCAN+rVV10 single points in our DFT code, with a search for lower electronic states (132 atoms): 623 s on 16 vCPUs (AMD EPYC).", "LDA relaxation of the unit cell in our DFT code, with starts or steps proposed by the learned potential PET-MAD, and its Berry phases, 2 runs (12 atoms): 42 to 62 s each on 8 vCPUs (AMD EPYC).", "LDA single points in our DFT code, with a search for lower electronic states (132 atoms): 132 s on 16 vCPUs (AMD EPYC).", "HSE06 relaxation of the unit cell in our DFT code, with starts or steps proposed by the learned potential PET-MAD, 2 runs (12 atoms): 51 to 150 s each on 8 vCPUs (AMD EPYC).", "HSE06 single points in our DFT code, with a search for lower electronic states (132 atoms): 5,538 s on 32 vCPUs (AMD EPYC 9755).", "r²SCAN relaxation of the unit cell in our DFT code, with starts or steps proposed by the learned potential PET-MAD, and its Berry phases, 2 runs (12 atoms): 49 to 102 s each on 8 vCPUs (AMD EPYC).", "r²SCAN relaxations and elastic bands of a clean wall in our DFT code, with starts or steps proposed by the learned potential PET-MAD and a rough term for long-range fields, 2 runs (132 atoms): 10,032 to 15,309 s each on 16 vCPUs (AMD EPYC, Intel Xeon).", "r²SCAN single points in our DFT code, with a search for lower electronic states (132 atoms): 611 s on 16 vCPUs (AMD EPYC).", "PBEsol relaxation of the unit cell in our DFT code, with starts or steps proposed by the learned potential PET-MAD, and its Berry phases, 2 runs (12 atoms): 51 to 80 s each on 8 vCPUs (AMD EPYC).", "PBEsol relaxations and elastic bands of a clean wall in our DFT code, with starts or steps proposed by the learned potential PET-MAD and a rough term for long-range fields, 2 runs (132 atoms): 2,991 to 6,403 s each on 16 vCPUs (AMD EPYC).", "PBEsol single points in our DFT code, with a search for lower electronic states (132 atoms): 215 s on 16 vCPUs (Intel Xeon)."]}